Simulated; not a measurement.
{"formula": "CuZnAuO4", "space_group": "Imma", "property": "spin–orbit splittings at the band edges", "method": {"name": "r²SCAN with spin–orbit coupling", "program": "dft", "known_error": "In our tests on 11 semiconductors with no atom heavier than tellurium, r²SCAN's split-off energies were typically 5% under the measured ones (in Carrier and Wei, arXiv:cond-mat/0403409), while its gaps are usually too narrow, and its spin splittings have had only one test against measurement (Sakano et al., arXiv:1205.3005)."}, "notes": ["The bands, and so the gap, were made self-consistent with spin–orbit coupling, with no atom moved.", "The crystal has an inversion, which with time reversal keeps every level twofold, so no band's spins are split.", "Coordinates of k are in the reciprocal axes of the conventional cell.", "The remaining notes are on the crystal's structure and ground state.", "r²SCAN binds monovalent Cu in oxides too weakly against divalent Cu and the metal, by about 0.1 eV for each Cu atom in our test against measurement. So it makes Cu₂O unstable against CuO and Cu, though the real one is stable.", "r²SCAN puts Cu's and Ag's filled d levels too high, so such a compound's gap is typically 0.8 to 1.5 eV too narrow, and can close."], "values": {"r²SCAN_gap_without_the_coupling_eV": 0.27, "r²SCAN_gap_with_the_coupling_eV": 0.21, "valence_top_at": "zone-boundary point k = (0.5, 0, 0.5)", "conduction_bottom_at": "near k = (0.37, 0.5, 0.5)", "valence_spin_splitting_meV": 0, "valence_spin_splitting_coefficient_α_eV_Å": 0, "conduction_spin_splitting_meV": 0, "conduction_spin_splitting_coefficient_α_eV_Å": 0}, "structure": {"cell": {"a": 5.442, "b": 5.789, "c": 11.471}, "sites": [["Cu", "4c", 0.25, 0.25, 0.25], ["Zn", "4e", 0, 0.25, 0.6464], ["Au", "4a", 0, 0, 0], ["O", "8h", 0, 0.0388, 0.264], ["O", "8i", 0.2422, 0.25, 0.9707]], "relaxed_in": "r²SCAN", "starting_structure": "a calculated one from the Alexandria database"}, "ground_state": {"method": "r²SCAN", "program": "dft", "energy_above_hull_meV_per_atom": 98, "magnetic_order": "none"}, "notes_on_the_results": {"notes": ["Without the coupling, neither edge is a threefold level that lies clear of the other bands, so no split-off energy is given."]}, "run_times": {"this_property": ["r²SCAN+SOC single point with band energies (14 atoms, 75 k-points, with a search for the band edges over many further k-points): 16 s on 16 vCPUs (AMD EPYC)."]}}